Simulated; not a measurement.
{"molecule": "Nb(NEt2)2", "what": "The cross section and rate for the ionisation of bis(diethylamido)niobium by electrons, with its polarisability, in the gas", "formula": "C8H20N2Nb", "ligands": {"NEt2": "diethylamido"}, "about": "Each species is calculated as one molecule in vacuum, in its lowest form found. Molecules are chosen to fill series, and some have never been made.", "series": ["The ions of M(NEt2)2, in the gas", "The ions of NbX2, in the gas", "The ions of Nb(NEt2)ₙ, in the gas"], "method": {"structure": "The lowest form found of the neutral, a quartet, from starts that the learned potential OrbMol-v2 proposed. It was relaxed in ωB97X-D3(BJ), in PySCF.", "cross_section": "The binary-encounter-Bethe (BEB) model of Kim and Rudd (Phys. Rev. A 50, 3954), a formula with no fitted constant, on the binding and kinetic energies of Hartree–Fock orbitals from PySCF 2.15.1. Those are in def2-TZVP. The level with the largest share (82%) of the orbital that ωB97X-D3(BJ)'s ion lacks is moved to ωB97M-V's vertical ionisation energy, as is any that lies above that, and the others keep Hartree–Fock's energies, which are often too deep. The rates depend strongly on those levels, so they're rougher than the peak. It's the total over all the ions that a collision gives, but leaves out excitation followed by autoionisation. Orbitals of like energies are listed together. Atoms beyond Ne have that basis uncontracted, and SBKJC core potentials, after Huo and Kim (Chem. Phys. Lett. 319, 576). Ionisation from those cores is left out.", "on_G₀W₀'s_levels": "The same sum, on ωB97X-D3(BJ)'s orbitals in that basis, with their binding energies from PySCF's G₀W₀ (density-fitted, by analytic continuation), and with no level moved. Each estimates a band of the photoelectron spectrum, without spin–orbit coupling, though beyond about 20 eV a real band often breaks up into satellites. Levels that DFT puts deeper than 40 eV only keep DFT's energies, and are marked so. A level's make-up is Löwdin's, in the free atoms' orbitals. Each spin has levels of its own, which only roughly stand for the ion's multiplets.", "dipole_and_polarisability": "ωB97M-V without its VV10 term, in PySCF, with all electrons in x2c-TZVPPall and diffuse functions. The polarisability is the electronic part alone, from the dipole in small static fields."}, "checks_against_measurements": ["On 1 measured peak cross section of a transition metal's compound, BEB on Hartree–Fock's levels is off by 0.30 Å² (2.0%), but that is too few to judge. BEB on G₀W₀'s levels is off by 9.7%.", "The rates, and the cross sections away from the peak, aren't checked.", "On 23 measured first photoelectron bands of transition metals' compounds (mostly closed shells), G₀W₀ is off by a mean of 0.25 eV (2.6%) and at most 0.7 eV, which passes the limit of 5% that was set beforehand. Their deeper levels aren't checked.", "On 16 measured polarisabilities (of hydrides, halides, three metallocenes and OsO4), ωB97M-V is off by a mean of 0.31 Å³ (3.6%), which passes the limit of 6% that was set beforehand, as do its trends. It had no case like this one, so this counts as unchecked."], "vertical_ionisation_energy_eV": {"ωB97M-V": 5.9, "PBE0-D3(BJ)": 5.86, "r²SCAN-D4": 5.77, "B2GP-PLYP-D3(BJ)": 5.74}, "Hartree–Fock_orbitals_[binding_eV,kinetic_eV,electrons]": [[6.9, 26.5, 1], [7.6, 42.0, 1, "moved to the ionisation energy"], [8.3, 44.5, 1], [9.1, 41.6, 2], [9.3, 38.1, 1], [9.6, 40.8, 1], [11.8, 42.7, 4], [13.0, 32.3, 4], [13.3, 32.4, 4], [13.8, 29.5, 4], [14.3, 31.4, 4], [14.5, 29.6, 4], [15.4, 30.4, 3], [15.6, 29.8, 1], [16.6, 27.6, 4], [17.0, 28.0, 4], [17.4, 27.3, 4], [21.0, 36.7, 4], [23.0, 35.6, 4], [25.9, 39.1, 4], [27.9, 36.2, 4], [31.9, 45.9, 4], [41.7, 46.3, 2], [43.8, 43.9, 1], [46.3, 44.4, 3], [72.1, 31.0, 1], [75.1, 30.5, 1], [305.6, 435.9, 16], [422.1, 601.9, 4]], "BEB_cross_section_Å²": {"8 eV": 0.591, "10 eV": 1.64, "12 eV": 2.95, "15 eV": 5.77, "20 eV": 12.3, "30 eV": 22.0, "50 eV": 29.9, "70 eV": 31.6, "100 eV": 30.7, "200 eV": 24.3, "500 eV": 14.2, "1000 eV": 8.61}, "its_peak": {"eV": 74, "Å²": 31.6}, "BEB_rate_coefficient_for_Maxwellian_electrons_m³_per_s": {"kT = 2 eV": {"value": 2e-15, "with_the_methods'_highest_and_lowest_ionisation_energies": [2e-15, 2.2e-15]}, "kT = 3 eV": {"value": 1e-14, "with_the_methods'_highest_and_lowest_ionisation_energies": [1e-14, 1.1e-14]}, "kT = 5 eV": {"value": 5.1e-14, "with_the_methods'_highest_and_lowest_ionisation_energies": [5.1e-14, 5.2e-14]}, "kT = 10 eV": {"value": 2.3e-13, "with_the_methods'_highest_and_lowest_ionisation_energies": [2.3e-13, 2.3e-13]}}, "on_G₀W₀'s_levels": {"G₀W₀_levels_[binding_eV,kinetic_eV,electrons,make-up]": [[5.9, 42.4, 1, "80% Nb 4d"], [6.1, 43.3, 1, "96% Nb 4d"], [6.2, 26.3, 1, "46% Nb 4d, 44% Nb 5s"], [7.9, 42.4, 2, "67% N 2p"], [8.5, 40.4, 2, "56% N 2p"], [10.6, 44.4, 3, "40% N 2p, 25% C 2p"], [10.8, 43.4, 1, "37% N 2p, 31% C 2p"], [12.3, 33.1, 6, "53% C 2p, 38% H 1s"], [12.5, 32.7, 2, "57% C 2p, 34% H 1s"], [13.0, 30.0, 4, "55% C 2p, 39% H 1s"], [13.1, 34.1, 2, "60% C 2p, 22% H 1s"], [13.6, 30.4, 6, "60% C 2p, 31% H 1s"], [14.3, 31.1, 4, "63% C 2p, 23% H 1s"], [15.4, 27.8, 5, "60% C 2p, 24% H 1s"], [15.7, 28.5, 5, "58% C 2p, 21% H 1s"], [16.0, 28.2, 2, "56% C 2p, 23% H 1s"], [18.7, 37.5, 4, "31% C 2p, 30% H 1s"], [20.5, 36.6, 4, "36% C 2s, 32% H 1s"], [22.7, 40.1, 4, "42% C 2s, 27% H 1s"], [24.3, 37.3, 4, "57% C 2s, 25% H 1s"], [27.0, 46.4, 4, "36% N 2s, 32% C 2s"], [37.3, 45.8, 2, "100% Nb 4p"], [38.5, 44.0, 1, "93% Nb 4p"], [40.6, 44.7, 3, "97% Nb 4p", "DFT's"], [64.1, 31.0, 1, "97% Nb 4s", "DFT's"], [65.6, 30.9, 1, "97% Nb 4s", "DFT's"], [279.7, 435.5, 16, "99% C 1s", "DFT's"], [391.3, 601.4, 4, "100% N 1s", "DFT's"]], "BEB_cross_section_Å²": {"8 eV": 1.15, "10 eV": 2.86, "12 eV": 4.66, "15 eV": 8.65, "20 eV": 16.5, "30 eV": 27.3, "50 eV": 35.6, "70 eV": 36.9, "100 eV": 35.4, "200 eV": 27.6, "500 eV": 16.0, "1000 eV": 9.65}, "its_peak": {"eV": 69, "Å²": 36.9}, "BEB_rate_coefficient_for_Maxwellian_electrons_m³_per_s": {"kT = 2 eV": 3.4e-15, "kT = 3 eV": 1.6e-14, "kT = 5 eV": 7.1e-14, "kT = 10 eV": 3e-13}, "agreement": "Its first level, at 5.93 eV, is within 1% of ωB97M-V's vertical ionisation energy. Its peak is 17% above that on Hartree–Fock's levels, and its rate at kT = 3 eV is 54% above theirs."}, "in_ωB97M-V": {"dipole_moment_D": 0.26, "mean_polarisability_Å³": 26.8}, "atoms_in_ωB97X-D3(BJ)_Å": "Nb 0.000 0.000 0.000; C -0.997 3.169 1.698; C 0.092 2.099 1.618; N -0.358 0.730 1.804; C -0.831 0.380 3.123; C -1.168 -1.102 3.204; H -1.804 2.948 0.981; H -1.437 3.209 2.706; H -0.588 4.167 1.471; H 0.919 2.343 2.314; H 0.560 2.166 0.596; H -0.055 0.632 3.874; H -1.727 0.972 3.394; H -0.291 -1.714 2.940; H -1.492 -1.379 4.219; H -1.980 -1.352 2.505; C -2.726 -2.278 -0.481; C -1.563 -2.461 -1.445; N -0.522 -1.495 -1.187; C 0.607 -1.496 -2.102; C 1.504 -2.733 -2.042; H -3.537 -2.990 -0.700; H -2.396 -2.443 0.557; H -3.131 -1.256 -0.551; H -1.176 -3.495 -1.356; H -1.919 -2.354 -2.490; H 1.245 -0.602 -1.856; H 0.273 -1.316 -3.144; H 1.865 -2.895 -1.015; H 0.955 -3.634 -2.357; H 2.375 -2.622 -2.708", "run_times": ["ωB97X-D3(BJ) relaxations of a neutral species, with its vibrations, and its single points in four functionals and with spin–orbit coupling, and its ions at that structure, its Hartree–Fock orbitals and its dipole in small fields, in PySCF (31 atoms): 5,355 s on 16 vCPUs (AMD EPYC).", "ωB97X-D3(BJ) single points of a neutral and its cation, with the neutral's Hartree–Fock orbitals and G0W0 levels, in PySCF (31 atoms): 1,140 s on 16 vCPUs (Intel Xeon)."]}